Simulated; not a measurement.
{"formula": "Rh2NbSi", "space_group": "P4/mmm", "property": "plasma frequency and Fermi velocity", "method": {"name": "r²SCAN", "program": "The DFT code and BoltzTraP2 26.3.1", "known_error": "In our tests on 28 metals, its plasma frequencies missed the measured ones by 13% in the median and were mostly too high, most of all in the magnets Fe and FeSn, at 1.7 and 2.6 times the measured."}, "notes": ["BoltzTraP2 interpolated the bands from 780 irreducible k-points. The sums over the Fermi surface are at 300 K, without spin–orbit coupling. The plasma frequency is Drude's, unscreened. All electrons are taken to have one mean free path λ, which isn't calculated. Correlations that make electrons heavier are left out."], "values": {"plasma_frequency_eV": 5.09, "rms_fermi_velocity_1e5_m_per_s": 5.74, "resistivity_times_mean_free_path_1e-16_ohm_m2": 13.2, "lowest_plasma_frequency_eV": 4.54, "highest_plasma_frequency_eV": 5.34, "resistivity_times_mean_free_path_along_best_axis_1e-16_ohm_m2": 11.8, "resistivity_times_mean_free_path_along_worst_axis_1e-16_ohm_m2": 17.0}, "structure": {"cell": {"a": 2.826, "c": 7.027}, "sites": [["Rh", "2g", 0, 0, 0.2948], ["Nb", "1c", 0.5, 0.5, 0], ["Si", "1d", 0.5, 0.5, 0.5]], "relaxed_in": "r²SCAN", "starting_structure": "a calculated one from the Alexandria database"}, "ground_state": {"method": "r²SCAN", "program": "dft", "energy_above_hull_meV_per_atom": 90, "magnetic_order": "none"}, "notes_on_the_results": {"notes": ["The plasma frequency is 5.34 eV in the ab plane and 4.54 along c, with a root mean square of 5.09. On their own k-mesh, these sums have 0.42 states per eV and atom at the Fermi level.", "The resistivity times λ is 11.8 × 10⁻¹⁶ Ω m² in the ab plane and 17.0 along c, with a harmonic mean of 13.2."]}, "run_times": {"this_property": ["r²SCAN single point with band energies, 5 runs (4 atoms, 768 k-points): from 7 s (bands at 135 k-points) to 10 s (bands at 320 k-points) on 4 vCPUs (AMD EPYC), summing to 43 s.", "BoltzTraP2, band interpolation and Boltzmann transport, 3 runs (4 atoms): from 11 s (6 bands, 330 irreducible k-points) to 24 s (7 bands, 780 irreducible k-points) on 4 vCPUs (Intel Xeon), summing to 50 s.", "Together these used 6.2 vCPU-minutes."]}}